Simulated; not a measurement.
{"formula": "Sr6Rh2Au", "space_group": "P-31m", "property": "orbital make-up of the electronic states", "method": {"name": "r²SCAN, with Löwdin's projections of the states", "program": "our DFT code", "known_error": "In our tests on 61 crystals, our DFT code and VASP agreed within 0.05 eV on a centre and 1 point on a share nine times in ten, but another choice of orbitals often changes a share by 10 to 60% of itself, and typically moves a centre by 0.1 eV, or by 0.3 for an early metal's d and 0.7 for a metal's p."}, "notes": ["Our DFT code projects the states on free atoms' orbitals, made orthogonal by Löwdin's method, and our own script averages over energy, so counts and shares are approximate.", "A shell's centre is the mean energy of the middle 80% of its filled states, over all its element's atoms, and its marks are the means around their 10% and 90% points. Its count includes its share of the bonds, so a formally empty shell has one too.", "Energies are from the Fermi level, and states are counted down to −12 eV. A shell may have gaps between its marks, so its centre is a mean and needn't be a level. Weight in a distant band can pull a mark far out, and the centre too.", "Densities of states are of both spins, and are converged to about 5%, except beside narrow peaks and in dips. Those at the Fermi level are averaged over about 0.1 eV, so beside a steep edge they take in its tail.", "The rest of the states lies in shells that aren't named, such as most elements' outer s, or in no orbital, as between the atoms. Most metals' empty p shells aren't projected on, so their neighbours' counts and shares take in part of that weight.", "The empty d shell of Sr is projected on for the shares, and not for the counts.", "The d shell of Sr is wide enough to take in part of the neighbours' states, so its weight at the Fermi level can be too high.", "These states are calculated without spin–orbit coupling, which would split Au 5d."], "structure": {"cell": {"a": 7.41, "c": 7.168}, "sites": [["Sr", "6k", 0.3441, 0, 0.2317], ["Rh", "2c", "1/3", "2/3", 0], ["Au", "1b", 0, 0, 0.5]], "relaxed_in": "r²SCAN", "starting_structure": "a calculated one from the Alexandria database"}, "values": {"filled_shells": {"Rh 4d": {"electrons_per_atom": 9.2, "centre_eV": -1.48, "lower_mark_eV": -1.8, "upper_mark_eV": -1.2}, "Au 5d": {"electrons_per_atom": 9.9, "centre_eV": -4.66, "lower_mark_eV": -4.7, "upper_mark_eV": -4.6}}, "states_at_the_fermi_level_per_eV_per_atom": 0.6, "mean_states_per_eV_per_atom_in_ranges_from_the_fermi_level": {"−1.5 to 0 eV": 1.31, "−0.3 to 0 eV": 0.55, "0 to 0.3 eV": 0.62, "0 to 1.5 eV": 0.73}, "shares_at_the_fermi_level_percent": {"Sr 4d": 61, "Rh 4d": 6, "the rest": 33}, "states_at_the_fermi_level_per_eV_per_atom_of_its_element": {"Sr 4d": 0.55, "Rh 4d": 0.17, "Au 5d": 0.021}}, "ground_state": {"method": "r²SCAN", "program": "our DFT code", "energy_above_hull_meV_per_atom": 42, "magnetic_order": "none"}, "notes_on_the_results": {"notes": ["Within 1.5 eV of the Fermi level the density of states, per eV and atom and averaged over about 0.1 eV, is highest (5.28) at −1.40 eV. It stays above half of that from −1.53 to −1.27 eV, which reaches beyond those 1.5 eV. Within 1.5 eV of the Fermi level it is lowest (0.33) at +0.55 eV."]}, "run_times": {"this_property": ["Our DFT code, r²SCAN single point with density of states, 2 runs (9 atoms, 180 k-points, 900-point k-mesh for the density of states): 20 to 21 s each on 16 vCPUs (AMD EPYC).", "Of these, the runs added for the analysis of the shells (methods run: r²SCAN) used 5.3 vCPU-minutes.", "Of these, the runs added for the analysis of the Fermi level (methods run: r²SCAN) used 5.6 vCPU-minutes.", "A calculation may also rest on runs that weren't added for it."]}}